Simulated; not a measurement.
{"formula": "Ba3ZnSi2", "space_group": "P2_1/c", "property": "relaxed structure and formation energy", "method": {"name": "r²SCAN", "program": "dft", "known_error": "On alloys and other crystals with few anions or none in our tests, it missed measured formation enthalpies by 0.05 eV per atom and volumes by 1.5% on average. Its competing phases and elements may have used one too. Put on one zero, their energies agreed within 0.13 meV per atom in nine of ten, but about one magnetic run in fifty ended in another state."}, "notes": ["A learned potential took the relaxation's first steps, and DFT finished it. No distortion of lower symmetry was looked for, except any that an order of spins or orbitals brings, so the crystal may be unstable against one.", "The hull is built from a list of measured and predicted phases of these elements, in the same method. Most of those were relaxed by a learned potential and then loosely by DFT, which in a few left the potential's cell as it was.", "A label such as Ba1 counts that element's sites, in the structure's order.", "The formation energy is relative to bcc Ba, hcp Zn and diamond Si.", "Our list of phases has no other structure of this formula, so none was compared."], "caution": "Some of these results are doubtful; see the notes after them.", "structure": {"cell": {"a": 8.002, "b": 11.314, "c": 10.596, "beta": 109.53}, "sites": [["Ba", "4e", 0.2068, 0.0245, 0.3872], ["Ba", "4e", 0.2463, 0.0638, 0.9784], ["Ba", "4e", 0.29, 0.7234, 0.1869], ["Zn", "4e", 0.2177, 0.1786, 0.6729], ["Si", "4e", 0.0312, 0.7068, 0.3774], ["Si", "4e", 0.4487, 0.0455, 0.7259]], "relaxed_in": "r²SCAN", "before_relaxation": {"source": "a calculated one from the Alexandria database", "space_group": "P2_1/c", "cell": {"a": 7.988, "b": 11.421, "c": 10.622, "beta": 109.59}, "sites": [["Ba", "4e", 0.2063, 0.0241, 0.387], ["Ba", "4e", 0.2462, 0.063, 0.9784], ["Ba", "4e", 0.2914, 0.7243, 0.1871], ["Zn", "4e", 0.2178, 0.1797, 0.6726], ["Si", "4e", 0.0334, 0.704, 0.3781], ["Si", "4e", 0.4491, 0.0436, 0.7259]]}}, "values": {"formation_energy_eV_per_atom": -0.416, "energy_above_hull_meV_per_atom": 42, "cohesive_energy_eV_per_atom": 3.24, "band_gap_eV": 0.53, "gap_is_direct": false, "least_direct_gap_eV": 0.66, "density_g_per_cm3": 3.92, "volume_Å3_per_atom": 37.67, "magnetic_order": "none", "dimensions_of_bonding": 3, "is_polar": false, "nearest_neighbours_Å": {"Zn–Si": 2.29, "Ba–Si": 3.27, "Ba–Zn": 3.42}, "neighbours": {"Ba1": "4 Si at 3.45 to 3.85 Å, 3 Zn (1 at 3.47, 1 at 3.97 and 1 at 4.07 Å) and 6 Ba at 4.12 to 4.53 Å", "Ba2": "2 Zn at 3.42 and 3.62 Å, 4 Si (2 at 3.49, 1 at 3.50 and 1 at 3.57 Å) and 1 Ba at 4.19 Å", "Ba3": "4 Si at 3.27 to 3.35 Å, 1 Zn at 3.88 Å and 4 Ba (1 at 4.12, 1 at 4.18 and 2 at 4.40 Å)", "Zn": "2 Si at 2.29 and 2.30 Å (174° apart) and 6 Ba at 3.42 to 4.07 Å", "Si1": "1 Zn at 2.29 Å and 6 Ba at 3.34 to 3.85 Å [1 more Ba at 4.50 Å]", "Si2": "1 Zn at 2.30 Å and 6 Ba at 3.27 to 3.57 Å"}, "lowest_mixture_of_other_formulas": [{"formula": "Ba2Si", "space_group": "Pnma", "share_of_atoms": 0.5, "formation_energy_eV_per_atom": -0.448, "structure_is_from": "the Materials Project"}, {"formula": "BaZnSi", "space_group": "P6_3/mmc", "share_of_atoms": 0.5, "formation_energy_eV_per_atom": -0.468, "structure_is_from": "the Materials Project"}], "energy_above_that_mixture_meV_per_atom": 42}, "notes_on_the_results": {"notes": ["With a gap as narrow as this crystal's, r²SCAN can put the wrong valley lowest, as it does in Ge.", "The relaxed crystal is itself among the listed phases, one from Alexandria.", "No moments survive from a start with parallel spins.", "The band gap is indirect, from Γ to a point near k = (0.44, 0.17, −0.33). The least direct gap lies at a point near k = (0.29, 0.04, −0.27). Here k is in the reciprocal axes of the conventional cell.", "At its size, the gap in r²SCAN is typically 20 to 40% too narrow, by our tests, and can be under half the real one."]}, "run_times": {"relaxation_and_ground_state": ["The learned potential PET-MAD, first guess at the structure, which DFT may not use (24 atoms): 12 s on 4 vCPUs (AMD EPYC).", "r²SCAN single point, 2 runs (24 atoms): 18 s (12 k-points, spin-polarised) and 27 s (48 k-points) on 16 vCPUs (AMD EPYC).", "r²SCAN relaxation, 2 runs (24 atoms): 21 s (48 k-points, 2 steps) and 25 s (24 k-points, 6 steps) on 16 vCPUs (AMD EPYC).", "r²SCAN single point with band energies, 3 runs (24 atoms, 24 k-points): from 14 s (bands at 17 k-points) to 37 s (bands at 62 k-points) on 16 vCPUs (AMD EPYC), summing to 87 s.", "Together these used 48 vCPU-minutes."]}}